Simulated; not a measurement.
{"formula": "LaAlO3", "space_group": "R-3c", "property": "a dopant's or impurity's charge states, levels and formation energy", "of": {"defect": "Ta on La's site"}, "series": ["Guests on La's site in LaAlO3 (R-3c)", "Ta on La's site in different crystals"], "results": {"r²SCAN": {"method": {"name": "r²SCAN supercell at one k-point, searched from several starting structures in PBEsol, corrected for its size, and set against HSE06's band edges, with the energies of the states that are stable or nearly so from a larger supercell of 200 atoms", "program": "VASP 6.6.1 for the supercells and the alignment of the band edges, and our DFT code for the host's permittivities, gap in HSE06 and competing phases, with our own scripts for the search, the relaxations and the size correction", "known_error": "As it's run here, against 33 measured levels of 4d and 5d metals on a site (21 in Si or Ge), this method was 0.18 eV off on average, or 14% of the gap (35% at worst), and mostly too high, where guessing mid-gap is 26% off. Any that it didn't find in the gap (5) count as at its edge. That passed our mark. The tests of the method as it's run here weren't blind: the calculation, and our rules for which values count, were refined after results on those cases had been seen, though nothing was fitted to them. Formation energies were checked only for 8 interstitial 3d metals in Si, and were 0.43 eV (16%) from measured ones on average, and mostly too low.", "formation_energies": "They are VASP's, all lowered by 0.23 eV, which is our DFT code's difference from it on single points at a charge of +2, each with its own elements. That is because VASP's PAW files here are lighter."}, "values": {"host_band_gap_in_HSE06_eV": 5.32, "stable_charges": [2, 1, 0, -1], "further_charges_may_be_stable": true, "transition_levels": [{"charges": "+2/+1", "above_valence_band_eV": 3.44, "below_conduction_band_eV": 1.88}, {"charges": "+1/0", "above_valence_band_eV": 4.1, "below_conduction_band_eV": 1.22}, {"charges": "0/-1", "above_valence_band_eV": 5.09, "below_conduction_band_eV": 0.22}], "formation_energy_with_fermi_level_at_valence_band_top_eV": {"+2": -3.81, "+1": -0.36, "0": 3.73, "-1": 8.82, "-2": 14.84}, "formation_energy_with_fermi_level_in_mid_gap_eV": 1.51, "growth_for_these_energies": {"favours_the_defect": "most", "chemical_potentials_from_elements_at_0_K_eV": {"Ta": 0.0, "La": -3.0}, "in_equilibrium_with": ["elemental Ta", "solid Al₂O₃ from the Materials Project", "solid LaTaO₄ from the Materials Project"]}, "unpaired_electrons": {"+2": 0, "+1": 1, "0": 2, "-1": 1}}, "bader_charges": {"method": "Bader's partition of r²SCAN's density in our DFT code, on VASP's structures and spins, in units of e. They are usually much smaller than formal charges.", "by_the_cell's_charge": {"+2": {"guest": 2.99, "atom_that_it_replaces": 2.15, "nearest_neighbours": [{"element": "O", "count": 6, "mean_charge": -1.47, "in_the_perfect_crystal": -1.58}]}, "+1": {"guest": 2.52, "atom_that_it_replaces": 2.15, "nearest_neighbours": [{"element": "O", "count": 6, "mean_charge": -1.52, "in_the_perfect_crystal": -1.58}]}, "0": {"guest": 2.07, "atom_that_it_replaces": 2.15, "nearest_neighbours": [{"element": "O", "count": 6, "mean_charge": -1.55, "in_the_perfect_crystal": -1.58}]}, "−1": {"guest": 1.76, "atom_that_it_replaces": 2.15, "nearest_neighbours": [{"element": "O", "count": 6, "mean_charge": -1.56, "in_the_perfect_crystal": -1.58}]}}}, "second_code": {"method": "Our DFT code repeated the stable states in r²SCAN as single points on VASP's structures and spins, with its own PAW files and its own energies of the elements. It then searched each for a lower electronic state, with the spin free and the atoms held. The structures, the band edges, any change in a larger supercell and any hydrogen-like estimate are taken from the first calculation, so those aren't checked.", "levels_above_valence_band": {"(+2/+1)": {"VASP_eV": 3.44, "dft_eV": 3.5, "difference_as_percent_of_the_gap": 1.0}, "(+1/0)": {"VASP_eV": 4.1, "dft_eV": 4.13, "difference_as_percent_of_the_gap": 0.7}, "(0/−1)": {"VASP_eV": 5.09, "dft_eV": 5.1, "difference_as_percent_of_the_gap": 0.2}}, "formation_energy_from_the_elements_in_mid_gap": {"VASP_eV": 4.74, "dft_eV": 4.51, "difference_as_percent": -4.9}, "search_by_charge": {"+2": "It found no state more than 0.05 eV lower.", "+1": "It found no state more than 0.05 eV lower.", "0": "It found no state more than 0.05 eV lower.", "−1": "It found no state more than 0.05 eV lower."}}, "g0w0": {"method": "Our DFT code ran G₀W₀ from r²SCAN, without spin–orbit coupling, on the host's own cell, with a k-mesh of 3×3×3, and on the defect's closed shells, with the supercell's 80 sites and one k-point. A closed shell's quasiparticle gives the level with the atoms held, and our own code corrects that for the cell's size, taking its charge as a point. VASP's energy of the relaxation that follows is added where an electron leaves, and subtracted where one arrives. A level that takes several electrons at once is the mean of its steps. These levels weren't converged in the cell's size or checked against measurements, and a d or f level can depend strongly on the functional from which G₀W₀ starts.", "host's_gap_eV": 5.89, "levels": {"(+2/+1)": {"r²SCAN's_level_as_percent_of_HSE06's_gap": 65, "G₀W₀'s_level_above_its_valence_band_eV": 3.59, "as_percent_of_its_gap": 61, "steps": [{"from_charge": 2, "to_charge": 1, "G₀W₀'s_level_with_the_atoms_held_eV": 4.99, "r²SCAN's_relaxation_energy_eV": 1.55, "change_in_a_larger_supercell_eV": 0.15}]}}}}, "HSE06": {"method": {"name": "HSE06 supercell at one k-point, with the atoms relaxed from where r²SCAN left them after a search in PBEsol, and corrected for its size, with r²SCAN's changes of energy in a larger supercell of 200 atoms", "program": "Our DFT code, after the semilocal runs in VASP 6.6.1, with our own scripts for the search, the relaxations and the size correction", "known_error": "As it's run here, against 33 measured levels of 4d and 5d metals on a site (21 in Si or Ge), this method was 0.12 eV off on average, or 10% of the gap (32% at worst), and mostly too high, where guessing mid-gap is 26% off. Any that it didn't find in the gap (6) count as at its edge. That passed our mark. The tests of the method as it's run here weren't blind: the calculation, and our rules for which values count, were refined after results on those cases had been seen, though nothing was fitted to them."}, "values": {"host_band_gap_eV": 5.48, "stable_charges": [2, 1, 0, -1], "transition_levels": [{"charges": "+2/+1", "above_valence_band_eV": 3.52, "below_conduction_band_eV": 1.96}, {"charges": "+1/0", "above_valence_band_eV": 4.11, "below_conduction_band_eV": 1.37}, {"charges": "0/-1", "above_valence_band_eV": 5.22, "below_conduction_band_eV": 0.26}]}}, "DD-RSH-CAM": {"method": {"name": "DD-RSH-CAM supercell at one k-point, with the atoms relaxed from where r²SCAN left them after a search in PBEsol, and corrected for its size, with r²SCAN's changes of energy in a larger supercell of 200 atoms", "program": "Our DFT code, after the semilocal runs in VASP 6.6.1, with our own scripts for the search, the relaxations and the size correction", "known_error": "As it's run here, against 31 measured levels of 4d and 5d metals on a site (21 in Si or Ge), this method was 0.17 eV off on average, or 13% of the gap (32% at worst), and mostly too high, where guessing mid-gap is 25% off. Any that it didn't find in the gap (6) count as at its edge. That passed our mark. It gave no value for 2 more. The tests of the method as it's run here weren't blind: the calculation, and our rules for which values count, were refined after results on those cases had been seen, though nothing was fitted to them."}, "values": {"host_band_gap_eV": 6.42, "stable_charges": [2, 1, 0, -1], "transition_levels": [{"charges": "+2/+1", "above_valence_band_eV": 4.1, "below_conduction_band_eV": 2.32}, {"charges": "+1/0", "above_valence_band_eV": 4.78, "below_conduction_band_eV": 1.64}, {"charges": "0/-1", "above_valence_band_eV": 6.02, "below_conduction_band_eV": 0.4}]}}}, "agreement": "The functionals r²SCAN, HSE06 and DD-RSH-CAM agree that this defect can turn positive (a donor level) or negative (an acceptor level), and that it is stable at a charge of +2, +1, 0 and −1. A level counts here however deep it is, and needn't dope the crystal. Further charges may be stable in r²SCAN. Of the levels that can be compared, (+1/0) differs most: r²SCAN, HSE06 and DD-RSH-CAM put it 77%, 75% and 74% of the way up their gaps, and differ by 3% of the gap. These results aren't independent: the hybrids start from r²SCAN's structures and spins, or from each other's, and try no other charge, and r²SCAN takes HSE06's band edges.", "formation_energy_from_the_elements_in_mid_gap": {"about": "The guest comes from its element at 0 K, and any atom that it replaces returns to its own, so no compound limits their chemical potentials. The Fermi level is in the middle of HSE06's gap, and each method has its own lowest charge there. The elements have r²SCAN's structures and magnetic orders in each method, but for weak moments and moves worth under 0.05 eV, and any change that r²SCAN found in a larger supercell is added in each. Unless it's noted otherwise, the r²SCAN and rev-vdW-DF2 values are VASP's, shifted by our DFT code's difference from it on single points in r²SCAN. The HSE06 value comes from the same code and supercells as its levels, with no dispersion forces. The rev-vdW-DF2 value comes from single points in VASP on r²SCAN's structures and spins, at each charge within 0.5 eV of the lowest in r²SCAN. HSE06's and rev-vdW-DF2's formation energies haven't been checked against measurements. HSE06's value rests on elemental La and Ta, and a hybrid is poorly suited to a metal with partly filled d bands. The shift of VASP's values is 0.23 eV downwards.", "r²SCAN": {"program": "VASP, shifted towards our DFT code", "charge": 2, "energy_eV": 4.51}, "HSE06": {"program": "our DFT code", "charge": 2, "energy_eV": 4.44, "by_charge_with_fermi_level_at_valence_band_top_eV": {"+2": -1.04, "+1": 2.48, "0": 6.59, "−1": 11.81}}, "rev-vdW-DF2": {"program": "VASP, shifted towards our DFT code", "charge": 2, "energy_eV": 4.52}, "agreement": {"on_the_sign": "they agree", "spread_eV": 0.08, "spread_as_percent_of_the_mean_size": 2}}, "explaining_quantities": {"about": "These are for the first supercell, and the charges that came out stable, except those whose energy is only an estimate. Each functional relaxes from the last one's structure, and stops once it's predicted to gain under 8 meV more (16 in r²SCAN, after its first step), so distances may be a few hundredths of an Å off its own minimum, or still the last one's. One k-point can split bonds that should be equal, by as much as 6% for a soft centre in a narrow gap, and so a splitting of that size doesn't show a real distortion. A guest's move off its site may be false too. Orbitals are Kohn–Sham ones at the supercell's one k-point, which misses the band edges, and count from that functional's own valence-band top with no correction for the cell's charge, so they aren't transition levels. The nearest atoms needn't all be bonded.", "host_band_edges_on_r²SCAN's_structure_with_the_mean_potentials_aligned": {"r²SCAN": {"valence_band_top_eV": 0.0, "conduction_band_bottom_eV": 4.39}, "HSE06": {"valence_band_top_eV": -0.78, "conduction_band_bottom_eV": 4.54}}, "host_static_permittivity_in_r²SCAN_principal_values": [26.1, 26.1, 29.2], "r²SCAN": {"moments_and_shares": "within VASP's atomic spheres", "nearest_atoms_of_the_replaced_atom_Å": {"O": [2.52, 2.52, 2.52, 2.68, 2.68, 2.68, 2.68, 2.68, 2.68, 2.84, 2.85, 2.85]}, "by_charge": {"+2": {"nearest_atoms_Å": {"O": [2.02, 2.02, 2.02, 2.09, 2.1, 2.1, 3.03, 3.03, 3.04], "Al": [2.85, 3.14, 3.14]}, "guest_off_its_site_Å": 0.57, "largest_move_of_a_host_atom_Å": 0.58, "the_cell's_moment_μB": 0, "highest_filled_orbital": {"eV": -0.1, "percent_on_the_guest": 0}, "lowest_empty_orbital": {"eV": 3.61, "percent_on_the_guest": 77}}, "+1": {"nearest_atoms_Å": {"O": [2.07, 2.09, 2.13, 2.14, 2.15, 2.18, 3.02, 3.07], "Al": [2.86, 2.87, 3.06, 3.07]}, "guest_off_its_site_Å": 0.81, "largest_move_of_a_host_atom_Å": 0.5, "the_cell's_moment_μB": 1, "moment_on_the_guest_μB": 0.67, "highest_filled_orbital": {"eV": 2.1, "percent_on_the_guest": 74}, "lowest_empty_orbital": {"eV": 3.54, "percent_on_the_guest": 81}}, "0": {"nearest_atoms_Å": {"O": [2.1, 2.16, 2.2, 2.2, 2.22, 2.22, 3.17], "Al": [2.82, 2.82, 3.11, 3.11], "La": [3.17]}, "guest_off_its_site_Å": 0.79, "largest_move_of_a_host_atom_Å": 0.41, "the_cell's_moment_μB": 2, "moment_on_the_guest_μB": 1.32, "highest_filled_orbital": {"eV": 3.29, "percent_on_the_guest": 81}, "lowest_empty_orbital": {"eV": 4.51, "percent_on_the_guest": 30}}, "-1": {"nearest_atoms_Å": {"O": [2.11, 2.15, 2.21, 2.21, 2.29, 2.3, 3.17], "Al": [2.8, 2.81, 3.06, 3.07], "La": [2.97]}, "guest_off_its_site_Å": 0.89, "largest_move_of_a_host_atom_Å": 0.35, "the_cell's_moment_μB": 1, "moment_on_the_guest_μB": 0.73, "highest_filled_orbital": {"eV": 3.93, "percent_on_the_guest": 58}, "lowest_empty_orbital": {"eV": 4.8, "percent_on_the_guest": 6}}}}, "HSE06": {"moments_and_shares": "Hirshfeld's and Voronoi's, in our DFT code", "nearest_atoms_of_the_replaced_atom_Å": {"O": [2.49, 2.49, 2.5, 2.68, 2.68, 2.69, 2.69, 2.69, 2.69, 2.86, 2.88, 2.88]}, "by_charge": {"+2": {"nearest_atoms_Å": {"O": [2.0, 2.0, 2.01, 2.09, 2.09, 2.09, 3.05, 3.05, 3.06], "Al": [2.84, 3.14, 3.14]}, "guest_off_its_site_Å": 0.59, "largest_move_of_a_host_atom_Å": 0.58, "the_cell's_moment_μB": 0, "highest_filled_orbital": {"eV": -0.12, "percent_on_the_guest": 0}, "lowest_empty_orbital": {"eV": 4.9, "percent_on_the_guest": 60}}, "+1": {"nearest_atoms_Å": {"O": [2.07, 2.07, 2.11, 2.12, 2.14, 2.15, 3.09, 3.1], "Al": [2.84, 2.85, 3.07, 3.08]}, "guest_off_its_site_Å": 0.83, "largest_move_of_a_host_atom_Å": 0.5, "the_cell's_moment_μB": 1, "moment_on_the_guest_μB": 0.73, "highest_filled_orbital": {"eV": 2.43, "percent_on_the_guest": 62}, "lowest_empty_orbital": {"eV": 4.86, "percent_on_the_guest": 64}}, "0": {"nearest_atoms_Å": {"O": [2.09, 2.15, 2.2, 2.2, 2.21, 2.23, 3.2], "Al": [2.81, 2.81, 3.11, 3.11], "La": [3.16]}, "guest_off_its_site_Å": 0.81, "largest_move_of_a_host_atom_Å": 0.4, "the_cell's_moment_μB": 2, "moment_on_the_guest_μB": 1.44, "highest_filled_orbital": {"eV": 3.53, "percent_on_the_guest": 67}, "lowest_empty_orbital": {"eV": 5.61, "percent_on_the_guest": 14}}, "-1": {"nearest_atoms_Å": {"O": [2.12, 2.15, 2.2, 2.21, 2.28, 2.29, 3.19], "Al": [2.8, 2.8, 3.06, 3.07], "La": [2.96]}, "guest_off_its_site_Å": 0.9, "largest_move_of_a_host_atom_Å": 0.34, "the_cell's_moment_μB": 1, "moment_on_the_guest_μB": 0.79, "highest_filled_orbital": {"eV": 4.5, "percent_on_the_guest": 49}, "lowest_empty_orbital": {"eV": 5.88, "percent_on_the_guest": 4}}}}, "DD-RSH-CAM": {"moments_and_shares": "Hirshfeld's and Voronoi's, in our DFT code", "nearest_atoms_of_the_replaced_atom_Å": {"O": [2.5, 2.51, 2.51, 2.68, 2.68, 2.68, 2.69, 2.69, 2.69, 2.86, 2.86, 2.87]}, "by_charge": {"+2": {"nearest_atoms_Å": {"O": [1.99, 2.0, 2.0, 2.08, 2.08, 2.09, 3.05, 3.05, 3.06], "Al": [2.83, 3.13, 3.14]}, "guest_off_its_site_Å": 0.61, "largest_move_of_a_host_atom_Å": 0.6, "the_cell's_moment_μB": 0, "highest_filled_orbital": {"eV": -0.14, "percent_on_the_guest": 0}, "lowest_empty_orbital": {"eV": 6.08, "percent_on_the_guest": 60}}, "+1": {"nearest_atoms_Å": {"O": [2.04, 2.06, 2.1, 2.11, 2.14, 2.16, 3.11, 3.12], "Al": [2.84, 2.84, 3.07, 3.08]}, "guest_off_its_site_Å": 0.85, "largest_move_of_a_host_atom_Å": 0.5, "the_cell's_moment_μB": 1, "moment_on_the_guest_μB": 0.74, "highest_filled_orbital": {"eV": 2.59, "percent_on_the_guest": 63}, "lowest_empty_orbital": {"eV": 6.03, "percent_on_the_guest": 62}}, "0": {"nearest_atoms_Å": {"O": [2.09, 2.15, 2.2, 2.21, 2.21, 2.22, 3.2], "Al": [2.81, 2.81, 3.11, 3.11], "La": [3.17]}, "guest_off_its_site_Å": 0.8, "largest_move_of_a_host_atom_Å": 0.4, "the_cell's_moment_μB": 2, "moment_on_the_guest_μB": 1.47, "highest_filled_orbital": {"eV": 3.7, "percent_on_the_guest": 68}, "lowest_empty_orbital": {"eV": 6.66, "percent_on_the_guest": 9}}, "-1": {"nearest_atoms_Å": {"O": [2.11, 2.16, 2.2, 2.21, 2.3, 2.3, 3.19], "Al": [2.8, 2.81, 3.06, 3.06], "La": [2.96]}, "guest_off_its_site_Å": 0.91, "largest_move_of_a_host_atom_Å": 0.34, "the_cell's_moment_μB": 1, "moment_on_the_guest_μB": 0.81, "highest_filled_orbital": {"eV": 4.89, "percent_on_the_guest": 50}, "lowest_empty_orbital": {"eV": 6.91, "percent_on_the_guest": 4}}}}}, "structure": {"host": {"relaxed_in": "r²SCAN", "relaxed_by": "our DFT code", "cell": {"a": 5.369, "c": 13.111}, "sites": [["La", "6a", 0, 0, 0.25], ["Al", "6b", 0, 0, 0], ["O", "18e", 0.47, 0, 0.25]], "starting_structure": "a measured one from the Crystallography Open Database"}, "defect_in_r²SCAN": {"supercell_vectors_Å": [[-5.369, 3.1, 8.74], [-5.369, -3.1, -8.74], [0.0, -6.199, 8.74]], "the_16_nearest_atoms_from_the_guest_by_charge_Å": {"+2": [["O", -1.0, -1.67, -0.52], ["O", 1.95, -0.04, -0.52], ["O", -0.95, 1.71, -0.52], ["O", 0.29, -1.41, 1.52], ["O", 1.08, 0.96, 1.52], ["O", -1.37, 0.46, 1.52], ["Al", 0.0, 0.0, 2.85], ["O", 1.51, 2.55, -0.62], ["O", -2.97, 0.03, -0.61], ["O", 1.45, -2.6, -0.61], ["Al", 2.65, 1.59, 0.51], ["Al", -2.71, 1.49, 0.51], ["Al", 0.06, -3.1, 0.51], ["O", -1.49, -0.6, -2.88], ["O", 0.22, 1.59, -2.88], ["O", 1.27, -0.99, -2.88]], "+1": [["O", -1.35, 0.15, -1.57], ["O", 1.15, -1.73, 0.16], ["O", -1.4, -1.58, 0.25], ["O", 1.14, -0.08, -1.81], ["O", -0.06, -0.56, 2.07], ["O", 2.06, 0.62, 0.39], ["Al", -0.17, -2.46, 1.45], ["Al", 2.61, -0.84, -0.82], ["O", -2.91, 0.62, 0.48], ["Al", -2.85, -0.81, -0.78], ["O", 0.02, 2.36, -1.96], ["Al", -0.15, 0.75, -2.97], ["La", -0.17, -2.49, -1.98], ["O", -1.54, 3.02, 0.22], ["O", 1.2, 1.76, 2.68], ["O", -1.55, 1.64, 2.63]], "0": [["O", -0.15, -1.21, 1.71], ["O", 1.99, 0.48, -0.67], ["O", 0.99, -1.87, -0.59], ["O", -1.51, 0.97, 1.28], ["O", -1.54, -1.53, -0.45], ["O", 1.02, 1.16, 1.6], ["Al", -0.33, 0.44, 2.77], ["Al", -0.33, -2.75, 0.51], ["Al", 2.35, -1.12, -1.7], ["Al", 2.34, 1.99, 0.49], ["La", 2.46, -1.15, 1.64], ["O", 1.01, 2.98, -0.44], ["O", 1.05, -0.53, -2.96], ["O", -0.22, 1.93, -2.72], ["O", -3.23, 0.55, -0.77], ["O", -1.73, -0.39, -2.91]], "-1": [["O", 1.2, -1.72, 0.25], ["O", -1.42, 0.2, -1.6], ["O", -1.54, -1.55, 0.35], ["O", 1.18, 0.01, -1.87], ["O", -0.05, -0.58, 2.22], ["O", 2.15, 0.69, 0.42], ["Al", -0.19, -2.37, 1.48], ["Al", 2.59, -0.77, -0.78], ["La", -0.18, -2.3, -1.87], ["Al", -0.19, 0.82, -2.94], ["Al", -2.88, -0.73, -0.75], ["O", -0.03, 2.47, -1.99], ["O", -3.06, 0.72, 0.46], ["O", 1.2, 1.8, 2.72], ["O", -1.59, 3.08, 0.23], ["O", -1.59, 1.65, 2.63]]}}}, "notes": {"on all the methods": ["Charges from +2 to −2 were calculated, in a supercell of 80 atoms whose images lie 10.7 Å apart. There, at one mean-value k-point, away from Γ, VASP relaxed 56 defect structures with PBEsol, and then, with r²SCAN, the best at each charge that the defect held. A relaxation stops, often at its first step in the second functional, once it is predicted to gain under 4 meV more in the first or 8 meV in the second (16 after its first step), and that gain is counted. One that runs out of steps may have up to 50 meV left. The size correction (after Kumagai and Oba) uses a static permittivity of 26 to 29 by axis. Of the structures in PBEsol, 24 began from random distortions, at charges of +2, +1, 0 and −1. Where PBEsol left other forms near the best there, the lowest few were relaxed in r²SCAN too. Last, two in PBEsol began from the best structure of a nearby charge. That stage, with its finds carried to nearby charges, lowered the first supercell's own state by 0.07 eV at +2.", "Only the nearest neighbours are listed, so longer bonds may be left out.", "Every value leaves out spin–orbit coupling, which in r²SCAN hardly changes the host's gap. It is strong in the 5d shell of Ta, so any level or spin that involves that shell is less sure.", "The host was relaxed with its symmetry kept. On a coarser k-mesh that both codes took, VASP's gap with the supercell's PAW files differs from our DFT code's in HSE06 by +0.005 eV (+0.1%), and in DD-RSH-CAM by +0.012 eV (+0.2%).", "DD-RSH-CAM's share of exact exchange comes from the electronic permittivity in r²SCAN, and wasn't made self-consistent. Fitted to the screening in the random-phase approximation on r²SCAN's bands, its inverse range is 1.53 Å⁻¹.", "The search can still miss a lower structure. In 91 settled defects of a random sample, twelve further random starting structures at each charge that they held lowered the least energy at some Fermi level by over 0.1 eV in 11, in r²SCAN's first supercell. The median of those falls was 0.4 eV (17% of the gap), and the largest 1.9 eV. Counting unstable charges too, 27 of 424 states fell by over 0.1 eV. This record's values include no such further random structures.", "At a charge of +2, the stage with random starts replaced the search's earlier state, for a gain of under 0.5 eV. That earlier state didn't go on to any larger supercell or hybrid, where it could be the lower. ", "To scale any error here, 0.1 eV is 1.9% of this crystal's gap in HSE06. The tests and other runs of ours that the methods' notes cite mostly used earlier builds of the programs."], "on r²SCAN": ["Aligned by the mean electrostatic potential, HSE06's valence-band top lies 0.78 eV below r²SCAN's, and its conduction-band bottom 0.14 eV above r²SCAN's, whose gap is 4.39 eV with the supercell's settings. Unless it is said below, a deep level stays put while those edges move, so its depth changes by that edge's shift.", "With r²SCAN, VASP also relaxed the states that are stable or nearly so in a larger supercell, of 200 atoms whose images lie 14.2 Å apart, and corrected them likewise. That changed their energies by −0.03 eV at +2, +0.12 eV at +1, +0.13 eV at 0 and +0.14 eV at −1. The results include those changes, while the structures and the relaxation that follows a capture are the first cell's. Any other charge takes the change of the nearest one that was repeated. Counting from the valence-band top, the first cell alone gave (+2/+1) at 3.29 eV; (+1/0) at 4.09 eV; (0/−1) at 5.08 eV. A still larger cell might move (+2/+1) by up to as much again, either way.", "At a charge of +2, it has 9 O at 2.02 to 3.04 Å, where La had 12 O at 2.52 to 2.85 Å (of which 3 O are now 3.30 Å away), and lies 0.6 Å off the site. At a charge of +1, with one unpaired electron and 85% of the atoms' spin on one Ta, it has 7 O at 2.07 to 3.02 Å, where La had 12 O at 2.52 to 2.85 Å (of which 5 O are now 3.07 to 3.46 Å away), and lies 0.8 Å off the site. At a charge of 0, with two unpaired electrons and 86% of the atoms' spin on one Ta, it has 6 O at 2.10 to 2.22 Å, where La had 12 O at 2.52 to 2.85 Å (of which 6 O are now 3.17 to 3.46 Å away), and lies 0.8 Å off the site. At a charge of −1, with one unpaired electron and 87% of the atoms' spin on one Ta, it has 6 O at 2.11 to 2.30 Å, where La had 12 O at 2.52 to 2.85 Å (of which 6 O are now 3.17 to 3.51 Å away), and lies 0.9 Å off the site.", "At a charge of +1 the defect can capture a hole from the valence-band top, which frees 3.44 eV. Its luminescence isn't settled, since in one parabola the forces would account for under half of the relaxation within the cell (as where a bond forms or breaks, or more rarely where one k-point sets the two states' unlike orientations apart in energy). The atoms then move, by 13.3 amu^½ Å in mass-weighted distance. Any error in HSE06's gap passes into these energies.", "Where Ta has a partly filled d or f shell, its levels are less sure, since r²SCAN misplaces such a shell. At a charge of −2 a state with two unpaired electrons lay lowest in PBEsol, but had some of its charge in a band. So the one that was kept, with no unpaired electrons, may be an excited state, and that charge more stable than it seems. Much of the conduction-band bottom lies on La, whose 4f levels r²SCAN misplaces, so the defect's levels are less sure than usual.", "O₂ is taken as no richer than at 1000 K and 1 bar, and all else is at 0 K. With the Fermi level less than 1.90 eV above the valence-band top its energy is below zero, so it would form until it had pushed the Fermi level back.", "HSE06 often makes so wide a gap too narrow, by a few tenths of an eV or, in the widest, by over 2 eV, so levels may lie further from one edge or both than is given, and one just inside the true gap may be missed. The edges' error also passes into the formation energies of charged states, and of those with a shallow or localised carrier.", "The chemical potentials rest on energies at 0 K in r²SCAN, by our DFT code, of the elements, the host and any competing phases, each relaxed within its symmetry and searched for lower magnetic states in small cells. Those phases were picked from lists of known and predicted crystals by earlier calculations and learned potentials' estimates, so one may have been missed. Unmeasured cells that seem to be only the host with a little of the guest weren't counted."], "on HSE06": ["Our DFT code then relaxed the perfect cell and six of the defect's structures in HSE06, on the same lattice. The perfect cell's atoms moved by up to 0.03 Å, which gained 0.03 eV, and the defect's structures were given the same moves beforehand. The valence-band top and the gap of 5.48 eV are HSE06's by our DFT code for the crystal's own cell, whose atoms were relaxed likewise, but on a k-mesh and with its symmetry kept. That widened the gap by 0.16 eV.", "At each structure's end our DFT code searched for a lower electronic state, with the net spin free. The atoms were held in that search, so it can miss a state that is lower only once they have moved. At a charge of −2 it found a state 0.11 eV lower, with a net moment of 0.0 μB, which isn't counted, since a carrier is in a band or a wide orbital there, which gains too much by exchange with itself in so small a cell.", "With r²SCAN, VASP also relaxed the states that are stable or nearly so in a larger supercell, of 200 atoms whose images lie 14.2 Å apart, and corrected them likewise. That changed their energies by −0.03 eV at +2, +0.12 eV at +1, +0.13 eV at 0 and +0.14 eV at −1. HSE06 wasn't run in that cell, and its energies at those charges are given the same changes. A still larger cell might move a level by up to as much again, either way. Any other charge takes the change of the nearest one that was repeated.", "As the Fermi level rises through the gap, the defect's charge goes from +2 to +1, then 0, then −1. (+2/+1) lies 3.52 eV above the valence-band top and 1.96 eV below the conduction-band bottom. (+1/0) lies 4.11 eV above the valence-band top and 1.37 eV below the conduction-band bottom. (0/−1) lies 5.22 eV above the valence-band top and 0.26 eV below the conduction-band bottom.", "Counting from the valence-band top, the study from r²SCAN's energies, in HSE06's gap of 5.32 eV on r²SCAN's structure, has (+2/+1) at 3.44 eV; (+1/0) at 4.10 eV; (0/−1) at 5.09 eV.", "At a charge of +2, it has 9 O at 2.00 to 3.06 Å, where La had 12 O at 2.49 to 2.87 Å (of which 3 O are now 3.34 Å away), and lies 0.6 Å off the site. At a charge of +1, with one unpaired electron and 73% of the atoms' spin on one Ta, it has 6 O at 2.07 to 2.15 Å, where La had 12 O at 2.49 to 2.87 Å (of which 6 O are now 3.09 to 3.50 Å away), and lies 0.8 Å off the site. At a charge of 0, with two unpaired electrons and 72% of the atoms' spin on one Ta, it has 6 O at 2.09 to 2.23 Å, where La had 12 O at 2.49 to 2.87 Å (of which 6 O are now 3.20 to 3.46 Å away), and lies 0.8 Å off the site. At a charge of −1, with one unpaired electron and 73% of the atoms' spin on one Ta, it has 6 O at 2.12 to 2.29 Å, where La had 12 O at 2.49 to 2.87 Å (of which 6 O are now 3.19 to 3.54 Å away), and lies 0.9 Å off the site.", "The defect's own relaxation in HSE06 gained 0.03 eV at +2, 0.03 eV at +1, 0.02 eV at 0, 0.02 eV at −1 and 0.05 eV at −2.", "At a charge of +1 the defect can capture a hole from the valence-band top, which frees 3.52 eV. Its luminescence isn't settled, since in one parabola the forces would account for under half of the relaxation within the cell (as where a bond forms or breaks, or more rarely where one k-point sets the two states' unlike orientations apart in energy). The atoms then move, by 13.6 amu^½ Å in mass-weighted distance. Any error in HSE06's gap passes into these energies.", "Where Ta has a partly filled d or f shell, its levels are less sure, since its starting structures and spins come from semilocal functionals, and a hybrid too can misplace such a shell. Much of the conduction-band bottom lies on La, whose 4f levels r²SCAN misplaces, so the defect's levels are less sure than usual.", "HSE06 often makes so wide a gap too narrow, by a few tenths of an eV or, in the widest, by over 2 eV, so levels may lie further from one edge or both than is given, and one just inside the true gap may be missed."], "on DD-RSH-CAM": ["Our DFT code then relaxed the perfect cell and six of the defect's structures in DD-RSH-CAM, on the same lattice. The perfect cell's atoms moved by up to 0.02 Å, which gained 0.02 eV, and the defect's structures were given the same moves beforehand. The valence-band top and the gap of 6.42 eV are DD-RSH-CAM's by our DFT code for the crystal's own cell, whose atoms were relaxed likewise, but on a k-mesh and with its symmetry kept. That widened the gap by 0.10 eV. DD-RSH-CAM's share of exact exchange falls from 100% at short range to 23% at long range, which is the inverse of the crystal's electronic permittivity, and is half way between at 0.3 Å.", "At each structure's end our DFT code searched for a lower electronic state, with the net spin free. The atoms were held in that search, so it can miss a state that is lower only once they have moved. At a charge of −2 it found a state 0.16 eV lower, with a net moment of 0.0 μB, which isn't counted, since a carrier is in a band or a wide orbital there, which gains too much by exchange with itself in so small a cell.", "With r²SCAN, VASP also relaxed the states that are stable or nearly so in a larger supercell, of 200 atoms whose images lie 14.2 Å apart, and corrected them likewise. That changed their energies by −0.03 eV at +2, +0.12 eV at +1, +0.13 eV at 0 and +0.14 eV at −1. DD-RSH-CAM wasn't run in that cell, and its energies at those charges are given the same changes. A still larger cell might move a level by up to as much again, either way. Any other charge takes the change of the nearest one that was repeated.", "As the Fermi level rises through the gap, the defect's charge goes from +2 to +1, then 0, then −1. (+2/+1) lies 4.10 eV above the valence-band top and 2.32 eV below the conduction-band bottom. (+1/0) lies 4.78 eV above the valence-band top and 1.64 eV below the conduction-band bottom. (0/−1) lies 6.02 eV above the valence-band top and 0.40 eV below the conduction-band bottom.", "Counting from the valence-band top, the study from r²SCAN's energies, in HSE06's gap of 5.3 eV, has (+2/+1) at 3.44 eV; (+1/0) at 4.10 eV; (0/−1) at 5.09 eV. That puts (+2/+1) 1.88 eV, (+1/0) 1.22 eV and (0/−1) 0.22 eV below HSE06's conduction-band bottom.", "At a charge of +2, it has 9 O at 1.99 to 3.06 Å, where La had 12 O at 2.51 to 2.86 Å (of which 3 O are now 3.36 Å away), and lies 0.6 Å off the site. At a charge of +1, with one unpaired electron and 74% of the atoms' spin on one Ta, it has 6 O at 2.04 to 2.16 Å, where La had 12 O at 2.51 to 2.86 Å (of which 6 O are now 3.11 to 3.51 Å away), and lies 0.9 Å off the site. At a charge of 0, with two unpaired electrons and 74% of the atoms' spin on one Ta, it has 6 O at 2.09 to 2.22 Å, where La had 12 O at 2.51 to 2.86 Å (of which 6 O are now 3.20 to 3.46 Å away), and lies 0.8 Å off the site. At a charge of −1, with one unpaired electron and 74% of the atoms' spin on one Ta, it has 6 O at 2.11 to 2.30 Å, where La had 12 O at 2.51 to 2.86 Å (of which 6 O are now 3.19 to 3.54 Å away), and lies 0.9 Å off the site.", "The defect's own relaxation in DD-RSH-CAM gained 0.05 eV at +2, 0.05 eV at +1, 0.02 eV at 0, 0.02 eV at −1 and 0.06 eV at −2.", "At a charge of +1 the defect can capture a hole from the valence-band top, which frees 4.10 eV. Its luminescence isn't settled, since in one parabola the forces would account for under half of the relaxation within the cell (as where a bond forms or breaks, or more rarely where one k-point sets the two states' unlike orientations apart in energy). The atoms then move, by 13.9 amu^½ Å in mass-weighted distance. Any error in DD-RSH-CAM's gap passes into these energies.", "Where Ta has a partly filled d or f shell, its levels are less sure, since its starting structures and spins come from semilocal functionals, and a hybrid too can misplace such a shell. Much of the conduction-band bottom lies on La, whose 4f levels r²SCAN misplaces, so the defect's levels are less sure than usual.", "In our tests on oxides of Zn, Cd or main-group metals, DD-RSH-CAM's gap was usually wider than the measured one, in nine of them by 0.7 eV on average. So this gap may be too wide, and levels may lie nearer one edge or both than is given."]}, "run_times": ["HSE06 single point, with a search for lower states, in our DFT code, 2 runs (80 atoms): 240 to 247 s each on 8 vCPUs (AMD EPYC, Intel Xeon).", "HSE06 relaxation, with a search for lower states, in our DFT code, 8 runs (80 atoms): 300 to 3,112 s each on 8 vCPUs (AMD EPYC, Intel Xeon).", "HSE06 band edges of the host in our DFT code (10 atoms): 9 s on 16 vCPUs (AMD EPYC).", "HSE06 relaxation of the host's own cell in our DFT code (10 atoms): 35 s on 8 vCPUs (Intel Xeon).", "HSE06 band edges of the host in our DFT code (10 atoms): 36 s on 8 vCPUs (Intel Xeon).", "DD-RSH-CAM single point, with a search for lower states, in our DFT code, 2 runs (80 atoms): 218 to 349 s each on 8 vCPUs (AMD EPYC).", "DD-RSH-CAM relaxation, with a search for lower states, in our DFT code, 8 runs (80 atoms): 354 to 6,169 s each on 8 vCPUs (AMD EPYC, Intel Xeon).", "DD-RSH-CAM band edges of the host in our DFT code (10 atoms): 19 s on 16 vCPUs (AMD EPYC).", "DD-RSH-CAM relaxation of the host's own cell in our DFT code (10 atoms): 54 s on 8 vCPUs (Intel Xeon).", "DD-RSH-CAM band edges of the host in our DFT code (10 atoms): 38 s on 8 vCPUs (AMD EPYC).", "HSE06 single point of a reference in our DFT code, 2 runs (1 to 4 atoms): 27 to 67 s each on 8 vCPUs (AMD EPYC).", "r²SCAN single point, with a search for lower states, in our DFT code, 5 runs (80 atoms): 42 to 192 s each on 8 vCPUs (AMD EPYC, Intel Xeon).", "r²SCAN single point of a reference in our DFT code, 2 runs (1 to 4 atoms): 4 to 5 s each on 8 vCPUs (AMD EPYC).", "G₀W₀ of the host in our DFT code (10 atoms): 23 s on 16 vCPUs (Intel Xeon).", "G₀W₀ of a doped supercell in our DFT code (80 atoms): 124 s on 16 vCPUs (Intel Xeon)."]}